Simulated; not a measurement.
{"formula": "C18H12N2O2", "space_group": "P-1", "property": "orbital make-up of the electronic states", "method": {"name": "r²SCAN+rVV10, with Löwdin's projections of the states", "program": "our DFT code", "known_error": "In our tests on 61 crystals, our DFT code and VASP agreed within 0.05 eV on a centre and 1 point on a share nine times in ten, but another choice of orbitals often changes a share by 10 to 60% of itself, and typically moves a centre by 0.1 eV, or by 0.3 for an early metal's d and 0.7 for a metal's p."}, "notes": ["Our DFT code projects the states on free atoms' orbitals, made orthogonal by Löwdin's method, and our own script averages over energy, so counts and shares are approximate.", "A shell's centre is the mean energy of the middle 80% of its filled states, over all its element's atoms, and its marks are the means around their 10% and 90% points. Its count includes its share of the bonds, so a formally empty shell has one too.", "Energies are from the valence-band top, and states are counted down to −12 eV. A shell may have gaps between its marks, so its centre is a mean and needn't be a level. Weight in a distant band can pull a mark far out, and the centre too.", "The shares of the highest filled and the lowest empty state are means over any states that are degenerate with them. Those within 0.3 eV can differ, since a flatter band nearby can outweigh that state.", "The rest of the states lies in shells that aren't named, such as most elements' outer s, or in no orbital, as between the atoms.", "The remaining notes are on the crystal's structure and ground state.", "In a crystal of molecules, the gap in r²SCAN+rVV10 was typically 35 to 45% narrower than by G₀W₀ in our tests."], "caution": "Some of these results are doubtful; see the notes after them.", "values": {"filled_shells": {"C 2p": {"electrons_per_atom": 2.8, "centre_eV": -4.84, "lower_mark_eV": -9.8, "upper_mark_eV": -1.0}, "H 1s": {"electrons_per_atom": 0.7, "centre_eV": -5.89, "lower_mark_eV": -9.8, "upper_mark_eV": -3.1}, "O 2p": {"electrons_per_atom": 4.0, "centre_eV": -5.59, "lower_mark_eV": -10.1, "upper_mark_eV": -2.1}, "N 2p": {"electrons_per_atom": 3.3, "centre_eV": -3.61, "lower_mark_eV": -9.1, "upper_mark_eV": -0.8}}, "shares_within_0.3_eV_of_the_valence_band_top_percent": {"C 2p": 84, "N 2p": 15, "the rest": 1}, "shares_within_0.3_eV_of_the_conduction_band_bottom_percent": {"C 2p": 65, "N 2p": 21, "O 2p": 10, "the rest": 3}, "shares_of_the_highest_filled_state_percent": {"C 2p": 84, "N 2p": 15, "the rest": 1}, "shares_of_the_lowest_empty_state_percent": {"C 2p": 55, "N 2p": 29, "O 2p": 12, "the rest": 3}}, "structure": {"cell": {"a": 5.828, "b": 8.643, "c": 13.027, "alpha": 100.38, "beta": 90.46, "gamma": 97.13}, "sites": [["C", "2i", 0.0007, 0.4636, 0.257], ["C", "2i", 0.0738, 0.3459, 0.8494], ["C", "2i", 0.1065, 0.8119, 0.962], ["C", "2i", 0.1427, 0.4348, 0.7736], ["C", "2i", 0.1425, 0.6433, 0.1059], ["C", "2i", 0.2138, 0.4502, 0.2115], ["C", "2i", 0.2169, 0.7346, 0.0263], ["C", "2i", 0.2556, 0.1687, 0.5185], ["C", "2i", 0.267, 0.9456, 0.8105], ["C", "2i", 0.2852, 0.5399, 0.1368], ["C", "2i", 0.2841, 0.865, 0.8984], ["C", "2i", 0.2882, 0.6938, 0.4838], ["C", "2i", 0.3263, 0.2503, 0.4397], ["C", "2i", 0.3376, 0.0696, 0.6796], ["C", "2i", 0.3568, 0.7777, 0.4054], ["C", "2i", 0.4133, 0.1538, 0.5967], ["C", "2i", 0.4459, 0.6794, 0.5611], ["C", "2i", 0.4487, 0.0195, 0.7579], ["H", "2i", 0.0747, 0.175, 0.0433], ["H", "2i", 0.0547, 0.6076, 0.6851], ["H", "2i", 0.0776, 0.1162, 0.5197], ["H", "2i", 0.1107, 0.6382, 0.4835], ["H", "2i", 0.1864, 0.2673, 0.8736], ["H", "2i", 0.2037, 0.2572, 0.3783], ["H", "2i", 0.2332, 0.788, 0.3451], ["H", "2i", 0.3093, 0.4241, 0.7385], ["H", "2i", 0.3222, 0.3661, 0.2315], ["H", "2i", 0.368, 0.9717, 0.2254], ["H", "2i", 0.3932, 0.6121, 0.6214], ["H", "2i", 0.4495, 0.5274, 0.1001], ["O", "2i", 0.1065, 0.0284, 0.6849], ["O", "2i", 0.445, 0.7441, 0.0043], ["N", "2i", 0.0618, 0.9501, 0.7683], ["N", "2i", 0.4867, 0.8263, 0.9229]], "relaxed_in": "r²SCAN+rVV10", "starting_structure": "a measured one from the Crystallography Open Database"}, "ground_state": {"method": "r²SCAN+rVV10", "program": "our DFT code", "energy_above_hull_meV_per_atom": 305, "magnetic_order": "none"}, "notes_on_the_results": {"notes": ["What a shell has below the lowest energy that is counted, as in the 2s bands of N, O and F, is left out, so its count can be short. That limit may run through a band here, so the marks and centres of O 2p may depend on it."]}, "run_times": {"this_property": ["Our DFT code, r²SCAN+rVV10 single point with density of states (68 atoms, 45 k-points, 350-point k-mesh for the density of states): 11 min on 16 vCPUs (Intel Xeon)."]}}